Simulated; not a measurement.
{"formula": "HfRuSi", "space_group": "P-62m", "property": "optical response and colour of a metal", "method": {"name": "r²SCAN", "program": "dft", "known_error": "In our tests on 21 metals, its reflectance near 633 nm missed the measured one by 4 percentage points in the median, but by 19 to 28 in copper, TiN and AuAl₂, and in an earlier test by 38 in VN."}, "notes": ["The spectrum is that of independent particles, without local fields or spin–orbit coupling. The free electrons' damping isn't calculated, but taken as 0.1 eV. The transitions between bands are smeared by 0.1 eV, and their lifetimes, which would smooth peaks and dips, are left out.", "A reflectance is a flat surface's at normal incidence, and the colour is that of its mirror reflection in daylight. They and ε are means over polarisations. The film is free-standing and has that mean ε, and the sunlight is AM1.5G. The sphere is far smaller than the wavelength, and a value for a range is a mean over photon energy.", "The lowest plasmon is taken as the first energy at which ε₁ rises through zero with an ε₂ under 2, or under 5 if that zero is sharp. The strongest peak of energy loss can lie far higher. Over 8 eV ε₁ often grazes zero, so the plasmon can be many eV wide, and another zero could have counted. Its energy hasn't been tested against measurement.", "The remaining notes are on the crystal's structure and ground state.", "A real form can lie above another if it is made at high pressure or temperature. DFT can also misrank two forms, as r²SCAN puts rutile above anatase, and hcp Co above bcc."], "caution": "The crystal's structure or ground state is in some doubt; see the notes after the results.", "values": {"unscreened_plasma_energy_of_free_electrons_eV": 4.14, "least_unscreened_plasma_energy_over_polarisations_eV": 2.1, "polarisation_of_plasmon_and_onset": "along c", "lowest_plasmon_eV": 20.86, "interband_onset_eV": null, "reflectance_percent": {"450 nm": 50, "550 nm": 51, "633 nm": 50, "650 nm": 49}, "permittivity_at_633_nm": {"ε1": 13, "ε2": 22}, "interband_ε2": {"0.5 eV": 13, "0.75 eV": 21, "1 eV": 20, "1.25 eV": 20, "1.5 eV": 17, "2 eV": 22, "3 eV": 19, "5 eV": 9.4}, "colour_CIELAB": {"L*": 76, "a*": -1, "b*": 0, "C*": 1}, "sunlight_absorbed_by_an_opaque_piece_percent": 46, "daylight_through_a_10_nm_film_percent": 19, "width_of_hyperbolic_range_eV": 0.68, "absorption_of_a_small_sphere_in_water_um2_per_um3": {"400 to 700 nm": 10, "700 to 1350 nm": 5.1}, "mean_interband_ε2_from_800_to_2500_nm": 19}, "structure": {"cell": {"a": 6.626, "c": 3.671}, "sites": [["Hf", "3f", 0.415, 0, 0], ["Ru", "3g", 0.7545, 0, 0.5], ["Si", "1a", 0, 0, 0], ["Si", "2d", "1/3", "2/3", 0.5]], "relaxed_in": "r²SCAN", "starting_structure": "a calculated one from the Materials Project"}, "ground_state": {"method": "r²SCAN", "program": "dft", "energy_above_hull_meV_per_atom": 12, "magnetic_order": "none"}, "notes_on_the_results": {"notes": ["The free electrons' plasma energy is 4.14 eV (2.1 across c and 6.5 along c). The plasmon is given for light polarised along c, where the crystal conducts best. That polarisation's ε₁ first rises through zero at 1.64 eV, but with an ε₂ of 9.1 that is too damped to count as a plasmon. The lowest zero that is sharp, or has little loss, is the plasmon at 20.86 eV.", "Up to 8 eV, the mean ε₂ of the transitions between bands has local peaks of 22 at 0.9 eV and 23 at 2.2 eV. For light polarised along c, the ε₂ of the transitions between bands is already over 1 at 0.3 eV, the lowest energy that is looked at, so no onset is given. A clear window, in which it stays under 1 just above the plasmon, is looked for only where the plasmon lies under 5 eV.", "At 633 nm, by axis, ε is 17 + 26i across c and 5.4 + 13i along c. Depending on the polarisation, it reflects 53% across c and 42% along c, a contrast of 11 points.", "Between 0.5 and 5 eV, a small sphere of it in water absorbs with its most prominent peak at 1.53 eV, where its cross-section for each volume is 9.4 μm² per μm³ and ε is −3.8 + 8.2i for the polarisation that absorbs most. By 5 eV that cross-section has risen further, to 52. The sphere's plasmon needs ε₁ near −3.5 and a small ε₂.", "From 0.47 eV to 1.15 eV the crystal is hyperbolic: ε₁ is negative for one polarisation and positive for another, and in both larger in size than ε₂. The loss matters least at 0.60 eV, where ε is 27 + 16i across c and −90 + 38i along c. Its lower end is set by the positive ε₁, and just beyond it ε is 15 + 15i across c. Its upper end is set by the positive ε₁, and just beyond it ε is 26 + 26i across c.", "The remaining notes are on the crystal's structure and ground state.", "The crystal lies 12 meV per atom above another structure of this formula, one from the Materials Project in space group Ima2."]}, "run_times": {"this_property": ["r²SCAN single point with independent-particle optics (9 atoms, 588 k-points, 73 empty bands): 54 min on 4 vCPUs (AMD EPYC)."]}}